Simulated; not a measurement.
{"formula": "NaBS2", "space_group": "R-3c", "property": "point defect", "of": {"defect": "S on B's site"}, "method": {"name": "HSE06 supercell at one k-point, with the atoms held where r²SCAN left them after a search in PBEsol, and corrected for its size", "program": "VASP 6.6.1, with our DFT code for the band gap and the permittivities, and pydefect 0.10.1 for the correction", "known_error": "This sort of defect wasn't checked systematically, but donors' levels deeper than 0.1 eV were 0.3 eV from measured ones on average, and anion vacancies' 0.5 eV; it binds localised holes less deeply than our study in r²SCAN, by up to 2 eV in the widest gaps."}, "notes": ["Charges from +3 to −1 were calculated, in a supercell of 48 atoms whose images lie 10.0 Å apart. There, at one mean-value k-point, away from Γ, VASP relaxed 19 defect structures with PBEsol, and then, with r²SCAN, the best at each charge that the defect held. A relaxation stops, often at its first step in the second functional, once it is predicted to gain under 4 meV more in the first or 8 meV in the second, and that gain is counted. One that runs out of steps may have up to 50 meV left. The size correction (after Kumagai and Oba) uses a static permittivity of 7.4 to 9.5 by axis.", "Only the nearest neighbours are listed, so longer bonds may be left out.", "The remaining notes are on the crystal's structure and ground state.", "The gap in r²SCAN is typically 20 to 30% too narrow, by our tests."], "caution": "Some of these results are doubtful; see the notes after them.", "structure": {"cell": {"a": 15.09, "c": 7.475}, "sites": [["Na", "18e", 0.4624, 0, 0.25], ["B", "18e", 0.1182, 0, 0.25], ["S", "18e", 0.2354, 0, 0.25], ["S", "18e", 0.8764, 0, 0.25]], "relaxed_in": "r²SCAN", "starting_structure": "a measured one from the Crystallography Open Database"}, "values": {"host_band_gap_eV": 3.5, "stable_charges": [1, -1], "transition_levels": [{"charges": "+1/-1", "above_valence_band_eV": 1.25, "below_conduction_band_eV": 2.25}]}, "ground_state": {"method": "r²SCAN", "program": "our DFT code", "energy_above_hull_meV_per_atom": 3, "magnetic_order": "none"}, "notes_on_the_results": {"notes": ["VASP then ran HSE06 on four of the defect's structures and on the perfect cell, with the atoms held. Those are the states that were stable in r²SCAN or might become so, and the hybrid hasn't tested any other charge. The valence-band top is the perfect cell's highest level, moved by r²SCAN's step from its k-point to the true top, and the gap of 3.5 eV is HSE06's by our DFT code.", "As the Fermi level rises through the gap, the defect's charge goes from +1 to −1. (+1/−1) lies 1.25 eV above the valence-band top and 2.25 eV below the conduction-band bottom. It takes more than one electron at once (negative U), and there the charge 0 lies 0.10 eV higher.", "Counting from the valence-band top, the study from r²SCAN's energies, in the same gap, has (+1/0) unsettled at 0.89 eV; (0/−1) at 1.58 eV. That study's energy at a charge of 0 isn't plain r²SCAN's, whose self-interaction tends to spread a carrier. The trapped hole's energy is taken from its orbital, as calculated in the same structure without that carrier.", "At a charge of +1, it has 3 S at 1.96 to 2.10 Å, where B had 3 S at 1.77 to 1.83 Å, and lies 0.6 Å off the site. At a charge of −1, it has 2 S at 2.05 to 2.08 Å, where B had 3 S at 1.77 to 1.83 Å (of which 1 S is now 3.34 Å away), and lies 1.2 Å off the site.", "With self-interaction taken out, the study in r²SCAN traps a hole 1.58 eV from the valence-band top, at a charge of 0. Methods can differ by half an eV or more on such a carrier, even on one structure.", "HSE06 often makes so wide a gap too narrow, by a few tenths of an eV or, in the widest, by over 2 eV, so levels may lie further from one edge or both than is given, and one just inside the true gap may be missed."]}, "run_times": {"this_property": ["Our DFT code, r²SCAN single point (24 atoms, 3×3×3 k-mesh): 10 s on 4 vCPUs (Intel Xeon).", "Our DFT code, HSE06 single point with band energies (24 atoms, 3×3×3 k-mesh, bands at 2 k-points): 94 s on 16 vCPUs (Intel Xeon).", "Our DFT code, r²SCAN single point with band energies (24 atoms, 54 k-points, bands at 4 k-points): 15 s on 4 vCPUs (Intel Xeon).", "Our DFT code, r²SCAN DFPT Γ-point phonons, permittivity and Born charges with their ground state (24 atoms, 32 k-points, further k-points of its own for the field's response): 1.8 min on 16 vCPUs (Intel Xeon).", "pydefect, finite-size charge corrections, 26 runs: 2 to 5 s each on 4 vCPUs, summing to 77 s.", "Its runs, timed or not, include those on the perfect crystal, and the semilocal search for the defect's structures."]}}